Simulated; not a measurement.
{"formula": "La2Ga3Al", "space_group": "Fmmm", "property": "orbital make-up of the electronic states", "method": {"name": "r²SCAN, with Löwdin's projections of the states", "program": "our DFT code", "known_error": "In our tests on 61 crystals, our DFT code and VASP agreed within 0.05 eV on a centre and 1 point on a share nine times in ten, but another choice of orbitals often changes a share by 10 to 60% of itself, and typically moves a centre by 0.1 eV, or by 0.3 for an early metal's d and 0.7 for a metal's p."}, "notes": ["Our DFT code projects the states on free atoms' orbitals, made orthogonal by Löwdin's method, and our own script averages over energy, so counts and shares are approximate.", "A shell's centre is the mean energy of the middle 80% of its filled states, over all its element's atoms, and its marks are the means around their 10% and 90% points. Its count includes its share of the bonds, so a formally empty shell has one too.", "Energies are from the Fermi level, and states are counted down to −12 eV, or −17 for La 5d, Ga 4s, Ga 4p and Al 3p. A shell may have gaps between its marks, so its centre is a mean and needn't be a level. Weight in a distant band can pull a mark far out, and the centre too.", "Densities of states are of both spins, and are converged to about 5%, except beside narrow peaks and in dips. Those at the Fermi level are averaged over about 0.1 eV, so beside a steep edge they take in its tail.", "The rest of the states lies in shells that aren't named, such as most elements' outer s, or in no orbital, as between the atoms. Most metals' empty p shells aren't projected on, so their neighbours' counts and shares take in part of that weight.", "The d shell of La is wide enough to take in part of the neighbours' states, so its weight in the filled states and at the Fermi level can be too high.", "The f shell of La is empty in the free atom, so its count is mixed in from other states, and its weight in the filled states and at the Fermi level depends much on the projection."], "structure": {"cell": {"a": 8.657, "b": 8.998, "c": 14.984}, "sites": [["La", "8f", 0.25, 0.25, 0.25], ["La", "8h", 0, 0.2465, 0], ["Ga", "8i", 0, 0, 0.1662], ["Ga", "16n", 0.2502, 0, 0.417], ["Al", "8i", 0, 0, 0.3337]], "relaxed_in": "r²SCAN", "starting_structure": "a calculated one from the Alexandria database"}, "values": {"filled_shells": {"La 5d": {"electrons_per_atom": 2.0, "centre_eV": -1.65, "lower_mark_eV": -6.3, "upper_mark_eV": -0.2}, "La 4f": {"electrons_per_atom": 0.1, "centre_eV": -1.42, "lower_mark_eV": -4.6, "upper_mark_eV": -0.2}, "Ga 4s": {"electrons_per_atom": 1.0, "centre_eV": -6.62, "lower_mark_eV": -8.3, "upper_mark_eV": -3.4}, "Ga 4p": {"electrons_per_atom": 2.3, "centre_eV": -2.16, "lower_mark_eV": -6.3, "upper_mark_eV": -0.5}, "Al 3p": {"electrons_per_atom": 2.1, "centre_eV": -2.23, "lower_mark_eV": -6.7, "upper_mark_eV": -0.5}}, "states_at_the_fermi_level_per_eV_per_atom": 0.48, "mean_states_per_eV_per_atom_in_ranges_from_the_fermi_level": {"−1.5 to 0 eV": 0.76, "−0.3 to 0 eV": 0.49, "0 to 0.3 eV": 0.47, "0 to 1.5 eV": 0.4}, "shares_at_the_fermi_level_percent": {"La 5d": 63, "Ga 4p": 21, "Al 3p": 8, "La 4f": 4, "Ga 4s": 1, "the rest": 3}, "states_at_the_fermi_level_per_eV_per_atom_of_its_element": {"La 5d": 0.91, "La 4f": 0.06, "Ga 4s": 0.009, "Ga 4p": 0.21, "Al 3p": 0.24}}, "ground_state": {"method": "r²SCAN", "program": "our DFT code", "energy_above_hull_meV_per_atom": 2, "magnetic_order": "none"}, "notes_on_the_results": {"notes": ["Within 1.5 eV of the Fermi level the density of states, per eV and atom and averaged over about 0.1 eV, is highest (1.28) at −0.80 eV. It stays above half of that from −1.18 to −0.33 eV. Within 1.5 eV of the Fermi level it is lowest (0.13) at +0.90 eV."]}, "run_times": {"this_property": ["Our DFT code, r²SCAN single point with density of states (12 atoms, 6×6×6 k-mesh, 12×12×12 k-mesh for the density of states): 49 s on 16 vCPUs (AMD EPYC)."]}}